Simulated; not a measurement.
{"formula": "CsPbPS4", "space_group": "Pnma", "property": "phonon spectrum", "method": {"name": "harmonic phonons by finite displacements in r²SCAN+rVV10", "program": "Our DFT code for the forces and phonopy 4.13 for the interpolation, with our own scripts for the force constants and sums", "known_error": "In our tests of r²SCAN, 11 of 136 crystals with a measured structure had an imaginary mode, and in 7 crystals whose lowest mode was at 20i to 73i cm⁻¹, VASP's lay within 9 cm⁻¹ of it."}, "notes": ["The force constants are from frozen waves at 8 distinct wavevectors, on a superlattice that is at least 12 Å across.", "The LO–TO splitting is from Born charges and ε∞ found by perturbation theory in our DFT code with r²SCAN.", "The optical frequencies at Γ are without the shift of the longitudinal modes.", "The zone's boundary is listed only where a wave doubles the cell.", "The dispersion's lines are in the reciprocal axes of the conventional cell, and run from Γ up to the wave that doubles the primitive cell. A point with * is interpolated, which is least sure for the lowest branches, and can make a real mode imaginary. At ζ = 0 the longitudinal modes have their shift for that direction.", "A negative frequency is an imaginary one.", "Wavevectors q are in the reciprocal axes of the conventional cell.", "The vibrations are calculated without spin–orbit coupling, which can shift them with such heavy atoms.", "The remaining notes are on the crystal's structure and ground state.", "The gap in r²SCAN+rVV10 is typically 20 to 30% too narrow, by our tests.", "With spin–orbit coupling a gap in r²SCAN+rVV10 is usually too narrow, so it needn't be nearer the real one than the gap without."], "caution": "Some of these results are doubtful; see the notes after them.", "values": {"has_imaginary_modes": true, "most_imaginary_frequency_cm-1": -38, "most_imaginary_at": "Γ", "highest_frequency_cm-1": 588, "optical_frequencies_at_gamma_cm-1": [-38, -37, 11, 23, 24, 26, 27, 28, 31, 36, 37, 42, 44, 44, 51, 53, 54, 54, 57, 62, 69, 72, 77, 91, 92, 97, 98, 99, 99, 104, 106, 109, 117, 117, 124, 124, 130, 132, 133, 134, 134, 137, 137, 150, 150, 192, 192, 199, 199, 210, 210, 223, 224, 250, 250, 253, 253, 257, 258, 258, 258, 281, 282, 284, 284, 422, 422, 422, 422, 528, 530, 530, 530, 534, 534, 537, 542, 560, 567, 568, 571], "highest_longitudinal_frequency_at_gamma_cm-1": 587, "frequencies_at_zone_boundary_cm-1": {"q = (1/2, 0, 0)": [-37, -37, 7, 7, 14, 14, 24, 24, 27, 27, 28, 28, 34, 34, 44, 44, 44, 44, 54, 54, 56, 56, 65, 65, 77, 77, 92, 92, 98, 98, 98, 98, 105, 105, 117, 117, 123, 123, 132, 132, 135, 135, 135, 135, 137, 137, 150, 150, 192, 192, 199, 199, 210, 210, 224, 224, 250, 250, 253, 253, 258, 258, 258, 258, 283, 283, 284, 284, 422, 422, 422, 422, 529, 529, 530, 530, 534, 534, 543, 543, 563, 563, 573, 573], "q = (0, 0, 1/2)": [-34, -34, -14, -14, 22, 22, 27, 27, 34, 34, 37, 37, 41, 41, 46, 46, 50, 50, 60, 60, 66, 66, 69, 69, 75, 75, 76, 76, 105, 105, 108, 108, 112, 112, 114, 114, 115, 115, 121, 121, 131, 131, 134, 134, 137, 137, 148, 148, 189, 189, 203, 203, 205, 205, 217, 217, 252, 252, 252, 252, 270, 270, 274, 274, 279, 279, 286, 286, 421, 421, 423, 423, 527, 527, 532, 532, 536, 536, 541, 541, 569, 569, 588, 588], "q = (1/2, 0, 1/2)": [-34, -34, -14, -14, 24, 24, 26, 26, 34, 34, 38, 38, 40, 40, 45, 45, 50, 50, 59, 59, 67, 67, 71, 71, 73, 73, 76, 76, 105, 105, 108, 108, 112, 112, 114, 114, 115, 115, 122, 122, 131, 131, 134, 134, 137, 137, 148, 148, 189, 189, 203, 203, 205, 205, 217, 217, 252, 252, 252, 252, 270, 270, 273, 273, 279, 279, 286, 286, 421, 421, 423, 423, 527, 527, 532, 532, 536, 536, 541, 541, 569, 569, 587, 587], "q = (0, 1/2, 0)": [23, 23, 24, 24, 31, 31, 34, 34, 40, 40, 41, 41, 43, 43, 43, 43, 62, 62, 66, 66, 71, 71, 75, 75, 77, 77, 77, 77, 90, 90, 91, 91, 109, 109, 113, 113, 116, 116, 117, 117, 132, 132, 134, 134, 153, 153, 154, 154, 194, 194, 194, 194, 218, 218, 218, 218, 254, 254, 254, 254, 260, 260, 260, 260, 275, 275, 275, 275, 420, 420, 420, 420, 528, 528, 528, 528, 549, 549, 550, 550, 560, 560, 562, 562], "q = (0, 1/2, 1/2)": [23, 23, 24, 24, 29, 29, 36, 36, 42, 42, 43, 43, 51, 51, 52, 52, 60, 60, 64, 64, 66, 66, 67, 67, 74, 74, 77, 77, 95, 95, 96, 96, 114, 114, 115, 115, 118, 118, 120, 120, 134, 134, 134, 134, 146, 146, 147, 147, 199, 199, 200, 200, 207, 207, 208, 208, 259, 259, 259, 259, 270, 270, 270, 270, 275, 275, 275, 275, 420, 420, 420, 420, 531, 531, 532, 532, 543, 543, 544, 544, 567, 567, 570, 570], "q = (1/2, 1/2, 0)": [23, 23, 23, 23, 32, 32, 32, 32, 41, 41, 41, 41, 43, 43, 43, 43, 64, 64, 64, 64, 73, 73, 73, 73, 77, 77, 77, 77, 91, 91, 91, 91, 111, 111, 111, 111, 117, 117, 117, 117, 133, 133, 133, 133, 154, 154, 154, 154, 194, 194, 194, 194, 218, 218, 218, 218, 254, 254, 254, 254, 260, 260, 260, 260, 275, 275, 275, 275, 420, 420, 420, 420, 528, 528, 528, 528, 550, 550, 550, 550, 561, 561, 561, 561], "q = (1/2, 1/2, 1/2)": [23, 23, 23, 23, 33, 33, 33, 33, 42, 42, 42, 42, 52, 52, 52, 52, 61, 61, 61, 61, 66, 66, 66, 66, 76, 76, 76, 76, 96, 96, 96, 96, 114, 114, 114, 114, 119, 119, 119, 119, 134, 134, 134, 134, 146, 146, 146, 146, 200, 200, 200, 200, 207, 207, 207, 207, 259, 259, 259, 259, 270, 270, 270, 270, 275, 275, 275, 275, 420, 420, 420, 420, 532, 532, 532, 532, 544, 544, 544, 544, 569, 569, 569, 569]}, "dispersion_cm-1": {"(ζ, 0, 0)": {"ζ = 0": [-38, -37, 0, 0, 0, 11, 23, 24, 26, 27, 28, 31, 36, 37, 42, 44, 44, 51, 53, 54, 54, 57, 62, 69, 72, 79, 92, 92, 97, 98, 99, 99, 104, 106, 117, 117, 124, 124, 130, 132, 133, 134, 134, 137, 137, 138, 150, 150, 192, 192, 199, 199, 210, 210, 224, 224, 250, 250, 253, 253, 258, 258, 258, 258, 282, 283, 284, 284, 422, 422, 422, 422, 528, 530, 530, 530, 534, 534, 542, 543, 561, 567, 568, 576], "ζ = 1/4*": [-38, -37, 4, 7, 10, 14, 20, 23, 26, 27, 28, 32, 35, 37, 39, 44, 44, 48, 54, 54, 55, 57, 63, 67, 74, 78, 92, 92, 97, 98, 98, 99, 104, 106, 117, 117, 124, 124, 132, 132, 133, 135, 135, 137, 137, 138, 150, 150, 192, 192, 199, 199, 210, 210, 224, 224, 250, 250, 253, 253, 258, 258, 258, 258, 282, 283, 284, 284, 422, 422, 422, 422, 529, 529, 530, 530, 534, 534, 542, 543, 561, 565, 571, 575], "ζ = 1/2": [-37, -37, 7, 7, 14, 14, 24, 24, 27, 27, 28, 28, 34, 34, 44, 44, 44, 44, 54, 54, 56, 56, 65, 65, 77, 77, 92, 92, 98, 98, 98, 98, 105, 105, 117, 117, 123, 123, 132, 132, 135, 135, 135, 135, 137, 137, 150, 150, 192, 192, 199, 199, 210, 210, 224, 224, 250, 250, 253, 253, 258, 258, 258, 258, 283, 283, 284, 284, 422, 422, 422, 422, 529, 529, 530, 530, 534, 534, 543, 543, 563, 563, 573, 573]}, "(0, ζ, 0)": {"ζ = 0": [-38, 0, 0, 0, 11, 23, 24, 26, 27, 28, 31, 36, 36, 37, 42, 44, 44, 51, 54, 54, 57, 62, 67, 69, 72, 77, 91, 92, 97, 98, 99, 99, 106, 109, 110, 117, 117, 124, 124, 130, 132, 133, 134, 137, 137, 146, 150, 150, 192, 192, 199, 200, 210, 210, 223, 224, 250, 250, 253, 257, 257, 258, 258, 258, 281, 282, 283, 284, 422, 422, 422, 422, 528, 530, 530, 530, 534, 537, 542, 559, 561, 567, 568, 571], "ζ = 1/4*": [12, 12, 22, 23, 26, 27, 29, 31, 34, 34, 37, 37, 38, 43, 49, 50, 51, 51, 59, 59, 61, 64, 65, 69, 74, 76, 89, 89, 95, 96, 98, 99, 107, 109, 112, 114, 117, 118, 119, 122, 123, 129, 134, 138, 148, 151, 151, 152, 193, 193, 198, 198, 213, 213, 222, 222, 254, 254, 256, 256, 256, 256, 257, 259, 277, 278, 279, 280, 421, 421, 421, 421, 528, 528, 529, 529, 542, 544, 547, 556, 561, 564, 564, 567], "ζ = 1/2": [23, 23, 24, 24, 31, 31, 34, 34, 40, 40, 41, 41, 43, 43, 43, 43, 62, 62, 66, 66, 71, 71, 75, 75, 77, 77, 77, 77, 90, 90, 91, 91, 109, 109, 113, 113, 116, 116, 117, 117, 132, 132, 134, 134, 153, 153, 154, 154, 194, 194, 194, 194, 218, 218, 218, 218, 254, 254, 254, 254, 260, 260, 260, 260, 275, 275, 275, 275, 420, 420, 420, 420, 528, 528, 528, 528, 549, 549, 550, 550, 560, 560, 562, 562]}, "(0, 0, ζ)": {"ζ = 0": [-38, -37, 0, 0, 0, 11, 23, 24, 26, 27, 29, 31, 36, 37, 42, 44, 44, 51, 53, 54, 54, 57, 62, 69, 72, 77, 91, 97, 98, 99, 99, 104, 106, 109, 117, 117, 124, 124, 130, 132, 133, 134, 134, 137, 137, 139, 150, 154, 192, 192, 199, 199, 210, 210, 223, 226, 250, 250, 253, 253, 257, 258, 258, 268, 281, 283, 284, 285, 422, 422, 422, 423, 528, 530, 530, 530, 534, 534, 537, 549, 561, 567, 571, 587], "ζ = 1/4*": [-37, -37, 1, 11, 11, 17, 20, 27, 29, 32, 34, 37, 39, 41, 44, 46, 46, 48, 58, 58, 59, 61, 63, 68, 72, 78, 87, 88, 97, 99, 109, 111, 111, 113, 116, 116, 119, 120, 121, 129, 131, 131, 132, 135, 136, 137, 148, 152, 191, 191, 201, 201, 206, 207, 219, 222, 251, 251, 252, 253, 264, 265, 271, 275, 276, 278, 286, 287, 421, 421, 423, 423, 528, 528, 531, 531, 535, 535, 540, 543, 566, 568, 582, 588], "ζ = 1/2": [-34, -34, -14, -14, 22, 22, 27, 27, 34, 34, 37, 37, 41, 41, 46, 46, 50, 50, 60, 60, 66, 66, 69, 69, 75, 75, 76, 76, 105, 105, 108, 108, 112, 112, 114, 114, 115, 115, 121, 121, 131, 131, 134, 134, 137, 137, 148, 148, 189, 189, 203, 203, 205, 205, 217, 217, 252, 252, 252, 252, 270, 270, 274, 274, 279, 279, 286, 286, 421, 421, 423, 423, 527, 527, 532, 532, 536, 536, 541, 541, 569, 569, 588, 588]}}, "density_of_states": {"bin_width_cm-1": 40, "percent_of_modes": [12, 19, 14, 11, 4, 6, 13, 1, 0, 0, 5, 0, 0, 10, 5], "percent_imaginary": 1.4}, "mean_frequency_cm-1": null, "zero_point_energy_meV_per_atom": null, "vibrational_entropy_J_per_K_mol_atoms": null, "isochoric_heat_capacity_J_per_K_mol_atoms": null}, "structure": {"cell": {"a": 17.941, "b": 6.77, "c": 6.357}, "sites": [["Cs", "4c", 0.2066, 0.25, 0.0453], ["Pb", "4c", 0.484, 0.25, 0.7907], ["P", "4c", 0.4057, 0.25, 0.2815], ["S", "4c", 0.0181, 0.25, 0.1544], ["S", "4c", 0.3439, 0.25, 0.5492], ["S", "8d", 0.1169, 0.5055, 0.6028]], "relaxed_in": "r²SCAN+rVV10", "starting_structure": "a measured one from the Crystallography Open Database"}, "ground_state": {"method": "r²SCAN+rVV10", "program": "our DFT code", "energy_above_hull_meV_per_atom": 0, "magnetic_order": "none"}, "notes_on_the_results": {"notes": ["There are imaginary modes at 4 of the 8 wavevectors that were calculated. The lowest calculated mode is 38i cm⁻¹ at Γ. It has 52% of its kinetic energy on S and 40% on Pb, and moves the atoms mostly along b. S moves furthest. So the crystal would distort at 0 K, unless zero-point motion prevents it. Heat can make such a structure stable, which harmonic phonons can't show.", "The sums over the modes don't count as values, since they need every mode to be real. With every imaginary mode, which is 1.4% of all, taken as a real one of the same size, the sums over the zone give a mean frequency of 201 cm⁻¹, a zero-point energy of 37.3 meV per atom, and at 298 K an entropy of 37.8 and a heat capacity of 22.2 J/(K·mol of atoms). The lowest gap in the spectrum runs from 154 to 189 cm⁻¹."]}, "run_times": {"this_property": ["Our DFT code, r²SCAN+rVV10 single point, 110 runs: from 14 s (28 atoms, 32 k-points) to 62 s (56 atoms, 16 k-points) on 16 vCPUs, summing to 52 min.", "Our DFT code, r²SCAN DFPT permittivity and Born charges with their ground state (28 atoms, 18 k-points, further k-points of its own for the field's response): 47 s on 16 vCPUs (AMD EPYC).", "phonopy, phonon spectrum and thermal properties from given force constants (28 atoms): 5 s on 4 vCPUs (AMD EPYC).", "phonopy, phonon density of states from given force constants (28 atoms): 2 s on 4 vCPUs (AMD EPYC).", "phonopy, phonon dispersion from given force constants (28 atoms): 2 s on 4 vCPUs (AMD EPYC).", "Together these used 14 vCPU-hours."]}}